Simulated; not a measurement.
{"formula": "ScCrPd6", "space_group": "P4/mmm", "property": "magnetic ground state among collinear orders", "method": {"name": "r²SCAN", "program": "dft", "known_error": "On metals of V to Ni other than oxides and halides in our tests, it told rightly whether a magnet has a net moment or is an antiferromagnet in 82 of 96, made strong magnets' net moments 14% too large on average, and gave moments to 13 of 22 that have no magnetic order. Its competing phases and elements may have used any of our builds. Put on one zero, their energies agreed within 0.13 meV per atom in nine of ten, but about one magnetic run in fifty ended in another state."}, "notes": ["The moments are spins alone, and a site's is that within a sphere whose radius is about 0.4 of its atom's shortest bond.", "r²SCAN puts the magnetic metals Cr, Fe and Co too low in energy beside many of their compounds, so one that has been made can seem unstable, most of all where that element is among its competing phases.", "Plain r²SCAN's moments in the antiferromagnetic metals that we tested were about right where the measured ones are large, but 1 to 2 μB too high where those are about 2 μB or less. Plain r²SCAN also gives moments, small or large, to many metals that have no magnetic order."], "caution": "Some of these results are doubtful; see the notes after them.", "values": {"magnetic_order": "antiferromagnetic", "kind_of_order_is_decided_in_this_method": true, "net_moment_μB_per_formula_unit": 0.0, "site_moments_μB": {"Cr": [3.48, -3.48]}, "list_of_orders": [{"order": "the ground state's order (spins opposed in all of the Cr–Cr pairs at 3.94 Å and all at 7.88 Å)", "energy_meV_per_magnetic_atom": -94}, {"order": "spins opposed in all of the Cr–Cr pairs at 3.94 Å and none at 7.88 Å", "energy_meV_per_magnetic_atom": -72}, {"order": "spins opposed in none of the Cr–Cr pairs at 3.94 Å and all at 7.88 Å", "energy_meV_per_magnetic_atom": -29}, {"order": "spins opposed in half of the Cr–Cr pairs at 3.94 Å and none at 7.88 Å", "energy_meV_per_magnetic_atom": -13.2}, {"order": "parallel spins", "energy_meV_per_magnetic_atom": 0}]}, "structure": {"cell": {"a": 3.929, "c": 7.911}, "sites": [["Sc", "1a", 0, 0, 0], ["Cr", "1b", 0, 0, 0.5], ["Pd", "1c", 0.5, 0.5, 0], ["Pd", "1d", 0.5, 0.5, 0.5], ["Pd", "4i", 0, 0.5, 0.254]], "relaxed_in": "r²SCAN", "starting_structure": "a calculated one from the Alexandria database"}, "ground_state": {"method": "r²SCAN", "program": "dft", "energy_above_hull_meV_per_atom": 14}, "notes_on_the_results": {"notes": ["By their coarse meshes of k-points, the list's energies can be several meV off.", "Spins are opposed in all of the Cr–Cr pairs at 3.93 Å and in none at 5.56 Å. The spins form alternating (111) layers, 2.6 Å apart.", "This is the lowest state found from six collinear starts. The list's distances and energies, per Cr, are from rougher runs with fewer k-points, on the structure relaxed from parallel spins. With the two compared states relaxed and with the full k-points, this state lies 95 meV per Cr below parallel spins. The list leaves out further states, from +0.7 up."]}}